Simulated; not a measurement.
{"formula": "Sc2Pt12Ge7", "space_group": "P-6", "property": "relaxed structure and formation energy", "method": {"name": "r²SCAN", "program": "our DFT code", "known_error": "On alloys and other crystals with few anions or none in our tests, it missed measured formation enthalpies by 0.05 eV per atom and volumes by 1.5% on average. Its competing phases and elements may have used any of our builds. Put on one zero, their energies agreed within 0.13 meV per atom in nine of ten, but about one magnetic run in fifty ended in another state."}, "notes": ["The values with spin–orbit coupling rest on a further run, with no atom moved. All the others leave it out. In our tests on six compounds, our DFT code and VASP differed by 0.01 eV per atom on average in the coupling's effect on the formation energy.", "The hull is built from a list of measured and predicted phases of these elements, in the same method. Most of those were relaxed by a learned potential and then loosely by DFT, which in a few left the potential's cell as it was.", "In our tests the cohesive energies of 22 transition metals missed by 0.4 eV per atom on average, and a compound carries its elements' errors in proportion.", "The states at the Fermi level are averaged over about 0.1 eV.", "A label such as Sc1 counts that element's sites, in the structure's order.", "The formation energy is relative to hcp Sc (ferromagnetic in r²SCAN, unlike the real metal; the moments lower that metal by about 40 meV per Sc atom), fcc Pt and diamond Ge.", "Our list of phases has no other structure of this formula, so none was compared."], "structure": {"cell": {"a": 10.332, "c": 3.728}, "sites": [["Sc", "1a", 0, 0, 0], ["Sc", "1d", "1/3", "2/3", 0.5], ["Pt", "3j", 0.1323, 0.4179, 0], ["Pt", "3j", 0.4, 0.223, 0], ["Pt", "3k", 0.0451, 0.7976, 0.5], ["Pt", "3k", 0.5195, 0.0808, 0.5], ["Ge", "1e", "2/3", "1/3", 0], ["Ge", "3j", 0.0743, 0.6181, 0], ["Ge", "3k", 0.2592, 0.0434, 0.5]], "relaxed_in": "r²SCAN", "before_relaxation": {"source": "a guess, made by putting other elements into a known structure and scaling its cell", "space_group": "P-6", "cell": {"a": 9.946, "c": 4.014}, "sites": [["Sc", "1a", 0, 0, 0], ["Sc", "1d", "1/3", "2/3", 0.5], ["Pt", "3j", 0.1352, 0.3982, 0], ["Pt", "3j", 0.3883, 0.1974, 0], ["Pt", "3k", 0.0297, 0.7679, 0.5], ["Pt", "3k", 0.5403, 0.1069, 0.5], ["Ge", "1e", "2/3", "1/3", 0], ["Ge", "3j", 0.0537, 0.5956, 0], ["Ge", "3k", 0.2621, 0.0255, 0.5]]}}, "values": {"formation_energy_eV_per_atom": -0.609, "energy_above_hull_meV_per_atom": 106, "cohesive_energy_eV_per_atom": 5.53, "band_gap_eV": 0.0, "states_at_fermi_level_per_eV_per_atom": 0.26, "unenhanced_sommerfeld_coefficient_mJ_per_K2_per_mol_of_atoms": 0.6, "density_g_per_cm3": 14.16, "volume_Å3_per_atom": 16.41, "magnetic_order": "none", "formation_energy_with_spin_orbit_eV_per_atom": -0.569, "band_gap_with_spin_orbit_eV": 0.0, "states_at_fermi_level_with_spin_orbit_per_eV_per_atom": 0.27, "dimensions_of_bonding": 3, "is_polar": false, "nearest_neighbours_Å": {"Pt–Ge": 2.39, "Sc–Pt": 3.01}, "neighbours": {"Sc1 and Sc2": "6 Pt at 3.01 Å and 6 Ge at 3.09 to 3.11 Å", "Pt1": "4 Ge (1 at 2.41, 1 at 2.42 and 2 at 2.71 Å), 4 Pt (2 at 2.89 and 2 at 2.97 Å) and 2 Sc at 3.01 Å", "Pt2": "4 Ge (1 at 2.40, 1 at 2.51 and 2 at 2.52 Å) and 6 Pt (2 at 2.87, 2 at 2.98 and 2 at 3.00 Å)", "Pt3": "4 Ge (1 at 2.39, 1 at 2.46 and 2 at 2.75 Å), 4 Pt (2 at 2.87 and 2 at 2.89 Å) and 2 Sc at 3.01 Å", "Pt4": "5 Ge (1 at 2.52, 2 at 2.55 and 2 at 2.94 Å) and 6 Pt (2 at 2.97, 2 at 2.98 and 2 at 3.00 Å)", "Ge1": "9 Pt (3 at 2.40 and 6 at 2.94 Å)", "Ge2 and Ge3": "7 Pt at 2.39 to 2.75 Å and 2 Sc at 3.09 to 3.11 Å"}, "shortest_distances_of_other_pairs_Å": {"Sc–Sc": 3.73, "Ge–Ge": 3.73}, "lowest_mixture_of_other_formulas": [{"formula": "PtGe", "space_group": "Pnma", "share_of_atoms": 0.476, "formation_energy_eV_per_atom": -0.471, "structure_is_from": "the Materials Project"}, {"formula": "ScPt5Ge", "space_group": "P4/mmm", "share_of_atoms": 0.333, "formation_energy_eV_per_atom": -0.874, "structure_is_from": "Alexandria"}, {"formula": "ScPt2Ge", "space_group": "Cmcm", "share_of_atoms": 0.191, "formation_energy_eV_per_atom": -1.044, "structure_is_by_analogy": true}], "energy_above_that_mixture_meV_per_atom": 106}, "notes_on_the_results": {"notes": ["DFT reaches this structure both by itself and after a learned potential has taken the relaxation's first steps. No distortion of lower symmetry was looked for, except any that an order of spins or orbitals brings, so the crystal may be unstable against one.", "No lower state came from starting with parallel or opposed spins."]}, "run_times": {"relaxation_and_ground_state": ["The learned potential PET-MAD, first guess at the structure, which DFT may not use (21 atoms): 13 s on 4 vCPUs (AMD EPYC).", "Our DFT code, r²SCAN single point, 3 runs (21 atoms): from 68 s (160 k-points, light settings) to 72 s (54 k-points, spin-polarised) on 4 vCPUs (Intel Xeon), summing to 3.5 min.", "Our DFT code, r²SCAN single point, 7 runs: from 22 s (21 atoms, 325 k-points) to 2.5 min (42 atoms, 80 k-points, spin-polarised, light settings) on 16 vCPUs (Intel Xeon), summing to 6.2 min.", "Our DFT code, r²SCAN relaxation, 3 runs (21 atoms): from 12 s (72 k-points, 2 steps) to 34 s (160 k-points, 7 steps) on 16 vCPUs (Intel Xeon), summing to 79 s.", "Our DFT code, r²SCAN single point with band energies (21 atoms, 176 k-points, bands at 118 k-points): 69 s on 16 vCPUs (Intel Xeon).", "Our DFT code, r²SCAN single point with density of states (21 atoms, 72 k-points, 576-point k-mesh for the density of states): 51 s on 16 vCPUs (Intel Xeon).", "Our DFT code, r²SCAN+SOC single point with density of states (21 atoms, 72 k-points, 576-point k-mesh for the density of states): 2.5 min on 16 vCPUs (Intel Xeon).", "Together these used 3.5 vCPU-hours."]}}